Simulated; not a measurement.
{"formula": "LaAg2Al", "space_group": "Pnma", "property": "electric field gradients and quadrupole couplings", "method": {"name": "r²SCAN", "program": "dft", "known_error": "In our tests on 74 crystals, 83 quadrupole couplings of various elements lay typically 10% from the measured ones, and within 25% four times in five, though small ones can be far off."}, "notes": ["The gradients are for atoms at rest. Vzz is the tensor's principal value of largest size. A coupling is the size of eQVzz/h, for the isotope's tabulated quadrupole moment Q (Stone, IAEA, INDC(NDS)-0833, 2021)."], "caution": "Some of these results are doubtful; see the notes after them.", "values": {"sites": {"La": {"Vzz_1e21_V_per_m2": -7.51, "asymmetry": 0.42, "isotope": "139La", "quadrupole_coupling_size_MHz": 37.4, "highest_NQR_line_MHz": 7.87}, "Ag": {"Vzz_1e21_V_per_m2": 8.27, "asymmetry": 0.98}, "Al": {"Vzz_1e21_V_per_m2": -0.92, "asymmetry": 0.75, "Vzz_axis": "at 72° to its shortest bond (to Ag)", "isotope": "27Al", "quadrupole_coupling_size_MHz": 3.27, "highest_NQR_line_MHz": 0.9}}}, "structure": {"cell": {"a": 8.62, "b": 7.095, "c": 5.84}, "sites": [["La", "4c", 0.056, 0.25, 0.1529], ["Ag", "8d", 0.1752, 0.0521, 0.6142], ["Al", "4c", 0.3864, 0.25, 0.8456]], "relaxed_in": "r²SCAN", "starting_structure": "a calculated one from the Alexandria database"}, "ground_state": {"method": "r²SCAN", "program": "dft", "energy_above_hull_meV_per_atom": 43, "magnetic_order": "none"}, "notes_on_the_results": {"notes": ["By Löwdin's projections, Al's p orbital along the axis of Vzz holds 0.95 electrons, and the two across it 0.90 each on average. These counts move charge from anions to cations, so they compare only between sites with like neighbours, and to about 0.03 electron. In our tests an imbalance of under 0.2 electron followed the gradient poorly.", "At La and Ag, a coarser mesh of k-points may change the gradient by up to a quarter, or by 0.04 × 10²¹ V/m² where it is small.", "Where the asymmetry is near 1, Vzz's sign and axis say little."]}, "run_times": {"this_property": ["r²SCAN single point with electric field gradients, 2 runs (16 atoms): 11 s (240 k-points) and 19 s (540 k-points) on 16 vCPUs (AMD EPYC).", "r²SCAN single point (16 atoms, 240 k-points): 18 s on 16 vCPUs (AMD EPYC).", "Together these used 13 vCPU-minutes."]}}